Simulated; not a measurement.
{"formula": "CoSiC4O4F3", "space_group": "Cmce", "property": "relaxed structure and formation energy", "method": {"name": "r²SCAN+U+rVV10 (U = 2.3 eV on Co)", "program": "dft", "known_error": "On crystals of molecules or chains in our tests, it missed measured formation enthalpies by 0.07 eV per atom and volumes by 3% on average. Its competing phases and elements may have used any of our builds. Put on one zero, their energies agreed within 0.13 meV per atom in nine of ten, but about one magnetic run in fifty ended in another state."}, "notes": ["A learned potential took the relaxation's first steps, and DFT finished it. No distortion of lower symmetry was looked for, except any that an order of spins or orbitals brings, so the crystal may be unstable against one.", "The hull is built from a list of measured and predicted phases of these elements, in the same method. Most of those were relaxed by a learned potential and then loosely by DFT, which in a few left the potential's cell as it was.", "The energies of the metals with a U, and of O₂, F₂ and Cl₂, each have a shift that is fitted to measured formation enthalpies.", "In our tests on fluorides of Cr and Co, the method favoured the metal's higher valence by about 0.2 eV per metal atom, which bears on the energy above the hull.", "A label such as C1 counts that element's sites, in the structure's order.", "Our list of phases has no other structure of this formula, so none was compared.", "In a compound of low-spin Fe, Co or Ni without moments, the gap in r²SCAN+U+rVV10 can be too wide as well as too narrow."], "values": {"formation_energy_eV_per_atom": -1.369, "energy_above_hull_meV_per_atom": 457, "band_gap_eV": 4.28, "gap_is_direct": false, "least_direct_gap_eV": 4.29, "density_g_per_cm3": 2.21, "volume_Å3_per_atom": 14.83, "magnetic_order": "none", "dimensions_of_bonding": 0, "is_polar": false, "nearest_neighbours_Å": {"C–O": 1.13, "Si–F": 1.59, "Co–C": 1.77}, "neighbours": {"Co": "4 C (1 at 1.77, 2 at 1.78 and 1 at 1.79 Å) and 1 Si at 2.22 Å [CoC₄, with angles of 95, 96, 115 and 121°]", "Si": "3 F at 1.59 Å and 1 Co at 2.22 Å [SiF₃, with angles of 104 and 105°]", "C1, C2 and C3": "1 O at 1.13 to 1.14 Å and 1 Co at 1.77 to 1.79 Å (O–C–Co 177 to 179°)", "O1, O2 and O3": "1 C at 1.13 to 1.14 Å", "F1 and F2": "1 Si at 1.59 Å"}, "lowest_mixture_of_other_formulas": [{"formula": "CoSiF6", "space_group": "R-3", "share_of_atoms": 0.308, "formation_energy_eV_per_atom": -3.034, "structure_is_by_analogy": true}, {"formula": "C", "share_of_atoms": 0.211}, {"formula": "CoCO3", "space_group": "R-3c", "share_of_atoms": 0.192, "formation_energy_eV_per_atom": -1.506, "structure_is_from": "the Materials Project"}, {"formula": "CO2", "space_group": "Pa-3", "share_of_atoms": 0.173, "formation_energy_eV_per_atom": -1.419, "structure_is_from": "the Materials Project"}, {"formula": "SiO2", "space_group": "P3_221", "share_of_atoms": 0.115, "formation_energy_eV_per_atom": -3.09, "structure_is_from": "the Materials Project"}], "energy_above_that_mixture_meV_per_atom": 457}, "measured": ["Measured at an unlisted temperature: a = 8.224 Å, b = 11.418 Å and c = 18.591 Å (Emerson et al., Inorganic Chemistry 9, 436, 1970; COD 4343768). The relaxed volume is 11.7% smaller. In the measured cell, the relaxed fractional coordinates put every atom within 0.20 Å of its measured place. One Si atom's 3 nearest F in the measured crystal lie at a mean of 1.52 Å, and in the relaxed one the same atoms lie at a mean of 1.59 Å. One C atom's nearest O in the measured crystal lies at 1.11 Å, and in the relaxed one those two lie 1.14 Å apart. Either the calculation or the measurement may be at fault, since published coordinates are often much less sure than the cell.", "Measured: volume 16.79 Å³/atom (diffraction)."], "structure": {"cell": {"a": 7.898, "b": 10.98, "c": 17.784}, "sites": [["Co", "8f", 0, 0.1674, 0.1318], ["Si", "8f", 0, 0.0344, 0.859], ["C", "8f", 0, 0.1629, 0.2314], ["C", "8f", 0, 0.1699, 0.6242], ["C", "16g", 0.1893, 0.1458, 0.0795], ["O", "8f", 0, 0.0672, 0.6183], ["O", "8f", 0, 0.1613, 0.2956], ["O", "16g", 0.1924, 0.134, 0.4565], ["F", "8f", 0, 0.1028, 0.9378], ["F", "16g", 0.159, 0.0886, 0.8159]], "relaxed_in": "r²SCAN+U+rVV10 (U = 2.3 eV on Co)", "before_relaxation": {"source": "a measured one from the Crystallography Open Database", "space_group": "Cmce", "cell": {"a": 8.224, "b": 11.418, "c": 18.591}, "sites": [["Co", "8f", 0, 0.1662, 0.1308], ["Si", "8f", 0, 0.0281, 0.859], ["C", "8f", 0, 0.1656, 0.2272], ["C", "8f", 0, 0.1763, 0.6253], ["C", "16g", 0.185, 0.1482, 0.082], ["O", "8f", 0, 0.0778, 0.6184], ["O", "8f", 0, 0.1639, 0.2871], ["O", "16g", 0.1978, 0.1375, 0.4488], ["F", "8f", 0, 0.0932, 0.9292], ["F", "16g", 0.1454, 0.0779, 0.818]]}}, "notes_on_the_results": {"notes": ["Its volume ends 12% smaller than in the measured structure from which it began. The calculation leaves out thermal and zero-point expansion.", "The strongest bonds, judged by their lengths, form separate CoSiC₄O₄F₃ groups, and the shortest contact between those is F–F at 2.75 Å.", "The formation energy is relative to Co's fitted energy, diamond Si, graphite, O₂'s fitted energy and F₂'s fitted energy.", "The relaxed crystal is itself among the listed phases, and the Materials Project or the COD lists a sample in its space group.", "No lower state came from starting with parallel or opposed spins.", "Occupations of the d shells' natural orbitals, out of 1 for each spin, with U = 2.3 eV on Co: Co, 0.86, 0.85, 0.81, 0.80, 0.62 in both spins.", "The band gap is indirect, from Γ to the zone-boundary point k = (0, 1, 0). The least direct gap lies at the zone-boundary point k = (0, 1, 0). Here k is in the reciprocal axes of the conventional cell."]}, "run_times": {"relaxation_and_ground_state": ["The learned potential PET-OMat, first guess at the structure, which DFT may not use (52 atoms): 11 s on 4 vCPUs (Intel Xeon).", "r²SCAN+U+rVV10 single point, 2 runs (52 atoms, spin-polarised): 2.2 min (12 k-points) and 2.3 min (16 k-points) on 4 vCPUs (Intel Xeon).", "r²SCAN+U+rVV10 single point, 7 runs (light settings): from 11 s (52 atoms, 16 k-points) to 81 s (104 atoms, 16 k-points, spin-polarised) on 16 vCPUs, summing to 4.7 min.", "r²SCAN+U+rVV10 relaxation, 2 runs (52 atoms): 54 s (16 k-points, 2 steps) and 3.8 min (12 k-points, 10 steps) on 4 vCPUs (Intel Xeon).", "r²SCAN+U+rVV10 relaxation (52 atoms, 64 k-points, 2 steps): 34 s on 16 vCPUs (AMD EPYC).", "r²SCAN+U+rVV10 single point with band energies (52 atoms, 64 k-points, bands at 27 k-points): 33 s on 16 vCPUs (AMD EPYC).", "r²SCAN+U+rVV10 single point with band energies (52 atoms, 64 k-points, bands at 8 k-points): 3 s on one H100 GPU.", "Together these used 2.2 vCPU-hours and 3 s of an H100."]}}